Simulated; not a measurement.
{"formula": "SmCrO3", "space_group": "Pnma", "property": "sound speeds, the Debye temperature, and rough estimates of the thermal conductivity", "method": {"name": "Christoffel's equation for sound, starting from the crystal as relaxed in optB86b-vdW", "program": "VASP 6.6.1", "run_in": "optB86b-vdW", "by_quantity": ["Debye temperature, longitudinal speed of sound, transverse speed of sound: optB86b-vdW, from the elastic constants"], "in_general": "The elastic constants, from strained cells in the ground state's own method, give the speeds and the Debye temperature. Cahill's model gives the conductivity of a glass, and Slack's formula a rough one for the crystal, with no scattering calculated and the anharmonicity guessed from Poisson's ratio. In our test on 51 measured crystals, with r²SCAN's elastic constants, Slack's was typically off by a factor of 2.6, either way. The ground state's own program gives the stresses. Our own scripts fit the elastic constants to them, and apply the published formulas.", "caveats": ["Our PAW files hold the 4f electrons of Sm in the core, as those of a trivalent ion, so its 4f moments and levels are left out unless a method treats that shell by name."]}, "structure": {"cell": {"a": 5.531, "b": 7.626, "c": 5.329}, "sites": [["Sm", "4c", 0.0584, 0.25, 0.486], ["Cr", "4a", 0, 0, 0], ["O", "4c", 0.4778, 0.25, 0.588], ["O", "8d", 0.2049, 0.5461, 0.7017]], "relaxed_in": "optB86b-vdW", "starting_structure": "a calculated one from the Materials Project"}, "values": {"longitudinal_sound_speed_of_a_polycrystal_in_km/s": 6.54, "shear_sound_speed_of_a_polycrystal_in_km/s": 3.53, "Debye_mean_of_the_sound_speeds_in_km/s": 3.92, "highest_sound_speed_in_any_direction_in_km/s": 6.95, "lowest_sound_speed_in_any_direction_in_km/s": 2.76, "acoustic_impedance_of_a_polycrystal_in_MRayl": 48.4, "Debye_temperature_from_the_elastic_constants_in_K": 521, "least_lattice_thermal_conductivity_at_300_K_by_Cahill's_model_in_W/(m_K)": 1.24, "lattice_thermal_conductivity_at_300_K_by_Slack's_formula_in_W/(m_K)": 7.4}, "notes_on_the_results": {"notes": ["Sound, from the elastic constants by VASP's optB86b-vdW: in a polycrystal 6.54 km/s lengthwise and 3.53 in shear, from a bulk modulus of 194 GPa, a shear modulus of 92.0 GPa and a density of 7.40 g/cm³. Its acoustic impedance is 48.4 MRayl.", "The three waves' speeds in km/s are 6.00, 3.93 and 3.79 along a; 6.95, 3.79 and 3.42 along b; 6.34, 3.93 and 3.42 along c. Over all directions they range from 2.76 to 6.95.", "Debye temperature: 521 K, from a mean speed of 3.92 km/s, which is over the single crystal's directions and weights the slowest waves most.", "Cahill's model gives 1.24 W/(m K) at 300 K for the conductivity that its lattice would have as a glass, which is roughly the least that it could have.", "Slack's formula gives 7.4 W/(m K) at 300 K, for 20 atoms in the primitive cell and a Grüneisen parameter of 1.74, which is only guessed from Poisson's ratio, 0.29. No scattering of phonons was calculated."]}, "run_times": {"this_calculation": ["The learned potential PET-OMat, finite-difference Hessian to precondition DFT's relaxation, 7 runs (20 atoms): 10 to 12 s each on 4 vCPUs (Intel Xeon), summing to 74 s.", "VASP, optB86b-vdW relaxation in a fixed cell for the elastic constants, 7 runs (20 atoms, 90 k-points, spin-polarised): from 5.9 min (2 steps) to 10 min (3 steps) on 32 vCPUs, summing to 61 min.", "Together these used 33 vCPU-hours."]}}